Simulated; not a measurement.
{"formula": "Lu2Co(SO4)2(TeO3)2", "space_group": "P-1", "property": "effective masses", "method": {"name": "r²SCAN+U without spin–orbit coupling or phonons, as the bare bands' conductivity masses, averaged over each edge's carriers at 300 K", "program": "The DFT code and BoltzTraP2 26.3.1"}, "notes": ["A carrier's mass is the harmonic mean over directions.", "The distance to the next band is the least at one k-point, among the states within 0.1 eV of the edge.", "A density-of-states mass is that of one band with both spins which would hold as many carriers.", "r²SCAN puts lutetium's filled 4f level too high, so it may form the valence top here or mix into it, where a real crystal's doesn't.", "The moments are held in their order, which a real crystal may have lost at 300 K. Another order, even of nearly the same energy, can halve or double a heavy mass.", "Values are capped at 50 mₑ. A heavier mass is only rough, and the interpolation's noise can make it far too light.", "These masses can depend strongly on the U, and with the same U two codes differed by a quarter in one of our tests. Real carriers in such a crystal may hop as small polarons, which are left out.", "Coordinates of k are in the reciprocal axes of the conventional cell.", "The remaining notes are on the crystal's structure and ground state.", "In our tests on oxides, the gap in r²SCAN with a U missed measured ones by 0.5 eV on average, and was about as often too wide as too narrow.", "r²SCAN+U can choose the wrong magnetic order, or give one to a crystal that really has none."], "caution": "Some of these results are doubtful; see the notes after them.", "structure": {"cell": {"a": 5.41, "b": 8.063, "c": 8.006, "alpha": 112.52, "beta": 107, "gamma": 96.84}, "sites": [["Lu", "2i", 0.3363, 0.2677, 0.4703], ["Co", "1a", 0, 0, 0], ["Te", "2i", 0.3684, 0.7317, 0.8492], ["S", "2i", 0.0865, 0.7853, 0.2765], ["O", "2i", 0.037, 0.2179, 0.9159], ["O", "2i", 0.052, 0.7984, 0.7609], ["O", "2i", 0.1227, 0.3115, 0.6833], ["O", "2i", 0.2075, 0.9775, 0.4299], ["O", "2i", 0.2997, 0.6856, 0.2745], ["O", "2i", 0.3697, 0.5707, 0.6063], ["O", "2i", 0.4014, 0.083, 0.166]], "relaxed_in": "r²SCAN+U (U = 2.3 eV on Co)", "starting_structure": "a calculated one from the Materials Project"}, "values": {"electron_mass_mₑ": 13, "electron_masses_by_direction_mₑ": {"at 4° from a": 5.0, "at 11° from [111]": 47, "at 9° from [01−1]": "over 50"}, "electron_density_of_states_mass_mₑ": 8.0, "effective_density_of_conduction_states_at_300_K_per_cm3": 5.7e+20, "conduction_bottom_at": "Γ", "distance_to_the_next_conduction_band_of_its_spin_eV": 0.27, "distance_to_the_conduction_bottom_of_the_other_spin_eV": 0.33, "hole_mass_mₑ": 10, "hole_masses_by_direction_mₑ": {"at 10° from a": 4.3, "at 14° from c": 19, "at 12° from the normal to the ac plane": "over 50"}, "hole_density_of_states_mass_mₑ": 6.2, "effective_density_of_valence_states_at_300_K_per_cm3": 3.9e+20, "valence_top_at": "zone-boundary point k = (0.5, 0.5, −0.5)", "distance_to_the_next_valence_band_of_its_spin_eV": 0.16, "distance_to_the_valence_top_of_the_other_spin_eV": 0.13}, "ground_state": {"method": "r²SCAN+U", "program": "dft", "energy_above_hull_meV_per_atom": 0, "magnetic_order": "ferromagnetic", "kind_of_order_is_decided_in_this_method": false}, "notes_on_the_results": {"notes": ["Electrons, whose edge lies at Γ: 5.03 mₑ at 4° from a, 46.7 at 11° from [111] and 290 at 9° from [01−1], with a harmonic mean of 13.4. Their density-of-states mass, that of one band with both spins which would hold as many carriers as all their valleys do, is 8.00 mₑ. At the edge's own wavevector, the next band of its spin lies 0.42 eV higher. Among the states within 0.1 eV of the edge, that vertical distance falls to about 0.27 eV. The other spin's edge lies about 0.33 eV higher.", "Holes, whose edge lies at the zone-boundary point k = (0.5, 0.5, −0.5): 4.30 mₑ at 10° from a, 19.1 at 14° from c and 76 at 12° from the normal to the ac plane, with a harmonic mean of 10.1. Their density-of-states mass, that of one band with both spins which would hold as many carriers as all their valleys do, is 6.22 mₑ. At the edge's own wavevector, the next band of its spin lies 0.38 eV lower. Among the states within 0.1 eV of the edge, that vertical distance falls to about 0.16 eV. The other spin's edge lies about 0.13 eV lower.", "The remaining notes are on the crystal's structure and ground state.", "The magnetic order is undecided, since the lowest states are too close to rank with confidence.", "The gap depends on the order: in r²SCAN+U and on the same k-points, another state, with opposed spins and no net moment, has a gap that is 0.11 eV wider."], "on_the_method": {"known_error": "We have no test on magnets or on bands as narrow as its electrons' and holes', whose masses depend strongly on the functional and the U, and whose real carriers often hop as small polarons."}}, "run_times": {"this_property": ["r²SCAN+U single point with band energies, 5 runs (21 atoms, 160 k-points, spin-polarised): from 45 s (bands at 101 k-points) to 77 s (bands at 306 k-points) on 16 vCPUs (AMD EPYC), summing to 5.2 min.", "BoltzTraP2, band interpolation and Boltzmann transport (21 atoms, 6 bands, 367 irreducible k-points): 3 s on 4 vCPUs (Intel Xeon).", "Together these used 84 vCPU-minutes."]}}